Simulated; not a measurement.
{"formula": "TaNb2Ge", "space_group": "I-4", "property": "optical response and colour of a metal", "method": {"name": "r²SCAN", "program": "dft", "known_error": "In our tests on 21 metals, its reflectance near 633 nm missed the measured one by 4 percentage points in the median, but by 19 to 28 in copper, TiN and AuAl₂, and in an earlier test by 38 in VN."}, "notes": ["The spectrum is that of independent particles, without local fields or spin–orbit coupling. The free electrons' damping isn't calculated, but taken as 0.1 eV. The transitions between bands are smeared by 0.1 eV, and their lifetimes, which would smooth peaks and dips, are left out.", "A reflectance is a flat surface's at normal incidence, and the colour is that of its mirror reflection in daylight. They and ε are means over polarisations. The film is free-standing and has that mean ε, and the sunlight is AM1.5G. The sphere is far smaller than the wavelength, and a value for a range is a mean over photon energy.", "The lowest plasmon is taken as the first energy at which ε₁ rises through zero with an ε₂ under 2, or under 5 if that zero is sharp. The strongest peak of energy loss can lie far higher. Over 8 eV ε₁ often grazes zero, so the plasmon can be many eV wide, and another zero could have counted. Its energy hasn't been tested against measurement."], "values": {"unscreened_plasma_energy_of_free_electrons_eV": 1.52, "least_unscreened_plasma_energy_over_polarisations_eV": 1.28, "polarisation_of_plasmon_and_onset": "across c", "lowest_plasmon_eV": 20.29, "interband_onset_eV": null, "reflectance_percent": {"450 nm": 52, "550 nm": 54, "633 nm": 56, "650 nm": 57}, "permittivity_at_633_nm": {"ε1": 1.4, "ε2": 25}, "interband_ε2": {"0.5 eV": 87, "0.75 eV": 55, "1 eV": 49, "1.25 eV": 35, "1.5 eV": 32, "2 eV": 24, "3 eV": 18, "5 eV": 12}, "colour_CIELAB": {"L*": 78, "a*": 1, "b*": 2, "C*": 2}, "sunlight_absorbed_by_an_opaque_piece_percent": 41, "daylight_through_a_10_nm_film_percent": 20, "width_of_hyperbolic_range_eV": 0.0, "absorption_of_a_small_sphere_in_water_um2_per_um3": {"400 to 700 nm": 12, "700 to 1350 nm": 4.1}, "mean_interband_ε2_from_800_to_2500_nm": 48}, "structure": {"cell": {"a": 10.36, "c": 5.197}, "sites": [["Ta", "8g", 0.193, 0.2159, 0.2407], ["Nb", "8g", 0.0132, 0.6452, 0.9844], ["Nb", "8g", 0.0819, 0.0967, 0.767], ["Ge", "8g", 0.0254, 0.7089, 0.4823]], "relaxed_in": "r²SCAN", "starting_structure": "a calculated one from the Alexandria database"}, "ground_state": {"method": "r²SCAN", "program": "dft", "energy_above_hull_meV_per_atom": 46, "magnetic_order": "none"}, "notes_on_the_results": {"notes": ["The free electrons' plasma energy is 1.52 eV (1.6 across c and 1.3 along c). The plasmon is given for light polarised across c, where the crystal conducts best. That polarisation's ε₁ first rises through zero at 0.47 eV, but with an ε₂ of 87 that is too damped to count as a plasmon. The lowest zero that is sharp, or has little loss, is the plasmon at 20.29 eV.", "For light polarised across c, the ε₂ of the transitions between bands is already over 1 at 0.3 eV, the lowest energy that is looked at, so no onset is given. A clear window, in which it stays under 1 just above the plasmon, is looked for only where the plasmon lies under 5 eV.", "The absorption of a small sphere of it in water has no strong, clear peak between 0.5 and 5 eV, but rises to 45 μm² per μm³ by 5 eV. The sphere's plasmon needs ε₁ near −3.5 and a small ε₂.", "From 2.86 eV to 3.58 eV, ε₁ is negative for one polarisation and positive for another, and that is the widest of several such stretches. But to count as hyperbolic it has to be larger in size than ε₂ in both, and no such range is 0.05 eV wide. Within that stretch it comes nearest at 3.08 eV, where ε is −1.1 + 17i across c and 2.2 + 16i along c."]}, "run_times": {"this_property": ["r²SCAN single point with independent-particle optics (16 atoms, 320 k-points, 80-point k-mesh for the optics, 250 bands, k·p interpolation between the k-points): 77 s on 16 vCPUs (Intel Xeon)."]}}